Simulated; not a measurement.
{"formula": "Rb3CuMn2Cl9", "space_group": "C2/m", "property": "relaxed structure and formation energy", "method": {"name": "r²SCAN+U (U = 1.7 eV on Mn)", "program": "dft", "known_error": "On oxides and halides with a U in our tests, it missed measured formation enthalpies by 0.03 eV per atom and volumes by 1% on average. Its competing phases and elements may have used any of our builds. Put on one zero, their energies agreed within 0.13 meV per atom in nine of ten, but about one magnetic run in fifty ended in another state."}, "notes": ["A learned potential took the relaxation's first steps, and DFT finished it. No distortion of lower symmetry was looked for, except any that an order of spins or orbitals brings, so the crystal may be unstable against one.", "The hull is built from a list of measured and predicted phases of these elements, in the same method. Most of those were relaxed by a learned potential and then loosely by DFT, which in a few left the potential's cell as it was.", "The energies of the metals with a U, and of O₂, F₂ and Cl₂, each have a shift that is fitted to measured formation enthalpies.", "A label such as Rb1 counts that element's sites, in the structure's order.", "The formation energy is relative to bcc Rb, fcc Cu, Mn's fitted energy and Cl₂'s fitted energy.", "Our list of phases has no other structure of this formula, so none was compared.", "r²SCAN binds monovalent Cu in halides too weakly against divalent Cu and the metal, by 0.3 to 0.5 eV for each Cu atom in our tests against measurement. So it makes the real CuCl, CuBr and CuI unstable, and halides with less Cu too stable.", "Its gap is called direct or indirect in the zone of the magnetic cell, which is twice as large as the crystal's primitive cell and folds its bands.", "r²SCAN+U can choose the wrong magnetic order, or give one to a crystal that really has none."], "caution": "Some of these results are doubtful; see the notes after them.", "structure": {"cell": {"a": 12.456, "b": 6.971, "c": 8.669, "beta": 92.15}, "sites": [["Rb", "2a", 0, 0, 0], ["Rb", "4i", 0.3298, 0, 0.6681], ["Cu", "2c", 0, 0, 0.5], ["Mn", "4i", 0.3374, 0, 0.1721], ["Cl", "2b", 0, 0.5, 0], ["Cl", "4e", 0.25, 0.25, 0], ["Cl", "4i", 0.185, 0, 0.3377], ["Cl", "8j", 0.0705, 0.2383, 0.6653]], "relaxed_in": "r²SCAN+U (U = 1.7 eV on Mn)", "before_relaxation": {"source": "a calculated one from the Alexandria database", "space_group": "P-3m1", "cell": {"a": 7.068, "c": 8.665}, "sites": [["Rb", "1a", 0, 0, 0], ["Rb", "2d", "1/3", "2/3", 0.3363], ["Cu", "1b", 0, 0, 0.5], ["Mn", "2d", "1/3", "2/3", 0.8253], ["Cl", "3e", 0.5, 0, 0], ["Cl", "6i", 0.1672, 0.8328, 0.6679]]}}, "values": {"formation_energy_eV_per_atom": -1.729, "energy_above_hull_meV_per_atom": 6, "band_gap_eV": 0.46, "gap_is_direct": true, "least_direct_gap_eV": 0.46, "density_g_per_cm3": 3.31, "volume_Å3_per_atom": 25.07, "magnetic_order": "antiferromagnetic", "kind_of_order_is_decided_in_this_method": false, "net_moment_μB_per_formula_unit": 0.0, "dimensions_of_bonding": 3, "is_polar": false, "nearest_neighbours_Å": {"Cu–Cl": 2.34, "Mn–Cl": 2.42, "Rb–Cl": 3.33}, "neighbours": {"Rb1 and Rb2": "12 Cl at 3.33 to 3.67 Å [RbCl₁₂ cuboctahedron]", "Cu": "6 Cl (4 at 2.34 and 2 at 2.74 Å) [CuCl₆ octahedron, uneven bonds]", "Mn": "6 Cl at 2.42 to 2.56 Å [MnCl₆ octahedron]", "Cl1 and Cl2": "2 Mn at 2.52 to 2.56 Å (180° apart) and 4 Rb at 3.49 to 3.57 Å", "Cl3": "1 Mn at 2.42 Å, 1 Cu at 2.74 Å (Mn–Cl–Cu 174°) and 4 Rb (1 at 3.33, 2 at 3.49 and 1 at 3.66 Å)", "Cl4": "1 Cu at 2.34 Å, 1 Mn at 2.55 Å (Cu–Cl–Mn 174°) and 4 Rb at 3.48 to 3.67 Å"}, "lowest_mixture_of_other_formulas": [{"formula": "Rb2CuMnCl6", "space_group": "I4/mmm", "share_of_atoms": 0.667, "formation_energy_eV_per_atom": -1.641, "structure_is_from": "our own calculations"}, {"formula": "RbMnCl3", "space_group": "P6_3/mmc", "share_of_atoms": 0.333, "formation_energy_eV_per_atom": -1.923, "structure_is_from": "the Materials Project"}], "energy_above_that_mixture_meV_per_atom": 6}, "notes_on_the_results": {"notes": ["The lowest orders lie so close that the rougher and the final runs rank them differently, so the kind of order isn't decided.", "The crystal's relaxation began in space group P-3m1 with 15 atoms in the primitive cell, and didn't keep that symmetry.", "Through its 6 Cl, Cu shares corners with 6 Mn. Through its 6 Cl, Mn shares corners with 3 Cu and 3 Mn (Mn–Cl–Mn 180°). That count leaves out Rb.", "Against the structure on which the magnetic orders were first compared, the lowest one's relaxation strains the crystal by up to 3.3% and shifts atoms by up to 0.25 Å.", "Occupations of the d shells' natural orbitals, out of 1 for each spin, with U = 1.7 eV on Mn: Mn, majority 1.00 × 3, 0.97 × 2 and minority 0.11, 0.10, 0.03 × 3.", "The electrons with a U may settle in several states, and this is the lowest that a search found in this cell.", "The crystal has moments on Cu, which has no U, and in our tests on such compounds the gap in r²SCAN+U was typically a third of HSE06's."]}, "run_times": {"relaxation_and_ground_state": ["The learned potential PET-OMat, first guess at the structure, which DFT may not use (15 atoms): 11 s on 4 vCPUs (AMD EPYC).", "r²SCAN+U single point (15 atoms, 36 k-points, spin-polarised): 45 s on 4 vCPUs (Intel Xeon).", "r²SCAN+U single point, 3 runs (30 atoms, spin-polarised, light settings): from 19 s (50 k-points) to 2.9 min (72 k-points) on 16 vCPUs (Intel Xeon), summing to 4.1 min.", "r²SCAN+U search for the lowest filling of the orbitals, 3 runs (spin-polarised, light settings): from 17 s (15 atoms, 9 k-points) to 53 s (30 atoms, 4 k-points) on 4 vCPUs, summing to 1.7 min.", "r²SCAN+U single point, 8 runs (spin-polarised): from 10 s (15 atoms, 36 k-points) to 48 s (30 atoms, 8 k-points, light settings) on 4 vCPUs, summing to 3.0 min.", "r²SCAN+U single point, 12 runs (spin-polarised): from 11 s (30 atoms, 50 k-points, light settings) to 3.1 min (30 atoms, 120 k-points) on 16 vCPUs, summing to 9.4 min.", "r²SCAN+U relaxation, 6 runs (spin-polarised): from 22 s (15 atoms, 135 k-points, 5 steps) to 3.2 min (30 atoms, 60 k-points, 8 steps) on 16 vCPUs (Intel Xeon), summing to 8.4 min.", "r²SCAN+U single point with band energies, 3 runs (30 atoms, 144 k-points, spin-polarised): from 47 s (bands at 45 k-points) to 1.9 min (bands at 11 k-points) on 16 vCPUs, summing to 3.8 min.", "Together these used 7.2 vCPU-hours."]}}